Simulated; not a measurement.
{"formula": "ZnAlPSe", "space_group": "R3m", "property": "point defect", "of": {"defect": "Fe on Zn's site"}, "method": {"name": "HSE06 supercell at one k-point, with the atoms held where r²SCAN left them after a search in PBEsol, and corrected for its size", "program": "VASP 6.6.1, with our DFT code for the band gap and the permittivities, and pydefect 0.10.1 for the correction", "known_error": "Twelve levels of V to Ni in five semiconductors, none an oxide or halide, lay 0.2 eV too near the valence band on average and up to 0.75."}, "notes": ["Charges from +2 to −4 were calculated, in a supercell of 48 atoms whose images lie 10.4 Å apart. There, at one mean-value k-point, away from Γ, VASP relaxed 36 defect structures with PBEsol, and then, with r²SCAN, the best at each charge that the defect held. A relaxation stops, often at its first step in the second functional, once it is predicted to gain under 4 meV more in the first or 8 meV in the second, and that gain is counted. One that runs out of steps may have up to 50 meV left. The size correction (after Kumagai and Oba) uses a static permittivity of 9.4 to 9.6 by axis.", "VASP then ran HSE06 on five of the defect's structures and on the perfect cell, with the atoms held. Those are the states that were stable in r²SCAN or might become so, with any other spin that lay lowest in PBEsol but that neither of the two could hold, and the hybrid hasn't tested any other charge. The valence-band top is the perfect cell's highest level, moved by r²SCAN's step from its k-point to the true top, and the gap of 2.9 eV is HSE06's by our DFT code.", "Where Fe has a partly filled d or f shell, its levels are less sure, since its structures and spins come from semilocal functionals, and a hybrid too can misplace such a shell.", "An electron that might trap itself beside it wasn't sought. Only the nearest neighbours are listed, so longer bonds may be left out.", "The remaining notes are on the crystal's structure and ground state.", "The gap in r²SCAN is typically 20 to 30% too narrow, by our tests."], "caution": "Some of these results are doubtful; see the notes after them.", "values": {"host_band_gap_eV": 2.91, "stable_charges": [1, 0, -1], "transition_levels": [{"charges": "+1/0", "above_valence_band_eV": 0.26, "below_conduction_band_eV": 2.65}, {"charges": "0/-1", "above_valence_band_eV": 2.53, "below_conduction_band_eV": 0.38}]}, "structure": {"cell": {"a": 3.924, "c": 19.337}, "sites": [["Zn", "3a", 0, 0, 0], ["Al", "3a", 0, 0, 0.4908], ["P", "3a", 0, 0, 0.1207], ["Se", "3a", 0, 0, 0.617]], "relaxed_in": "r²SCAN", "starting_structure": "a calculated one, made by putting other elements into a structure from the Materials Project or the Crystallography Open Database and relaxing it with the learned potential PET-OMat"}, "ground_state": {"method": "r²SCAN", "program": "our DFT code", "energy_above_hull_meV_per_atom": 9, "magnetic_order": "none"}, "notes_on_the_results": {"notes": ["As the Fermi level rises through the gap, the defect's charge goes from +1 to 0, then −1. (+1/0) lies 0.26 eV above the valence-band top and 2.65 eV below the conduction-band bottom. (0/−1) lies 2.53 eV above the valence-band top and 0.38 eV below the conduction-band bottom.", "Counting from the valence-band top, the study from r²SCAN's energies, in the same gap, has (+1/0) at 0.74 eV; (0/−1) at 2.24 eV.", "At a charge of 0, with four unpaired electrons and 96% of the atoms' spin on one Fe, it has 1 P at 2.35 Å and 3 Se at 2.45 Å, where Zn had 1 P at 2.33 Å and 3 Se at 2.46 Å. At a charge of −1, with three unpaired electrons and 98% of the atoms' spin on one Fe, it has 1 P at 2.31 Å and 3 Se at 2.43 Å, where Zn had 1 P at 2.33 Å and 3 Se at 2.46 Å. At a charge of +1, with five unpaired electrons and 87% of the atoms' spin on one Fe, it has 1 P at 2.34 Å and 3 Se at 2.42 Å, where Zn had 1 P at 2.33 Å and 3 Se at 2.46 Å.", "In HSE06 some of the charge is in a band at a charge of +2 and −4, so those are left out.", "HSE06 often makes so wide a gap too narrow, by a few tenths of an eV or, in the widest, by over 2 eV, so levels may lie further from one edge or both than is given, and one just inside the true gap may be missed."]}, "run_times": {"this_property": ["Our DFT code, r²SCAN single point (4 atoms, 108 k-points): 4 s on 4 vCPUs (Intel Xeon 6975P-C).", "Our DFT code, HSE06 single point (4 atoms, 108 k-points): 13 s on 16 vCPUs (AMD EPYC).", "Our DFT code, r²SCAN single point with band energies (4 atoms, 256 k-points, bands at 4 k-points): 7 s on 4 vCPUs (AMD EPYC).", "Our DFT code, r²SCAN DFPT Γ-point phonons, permittivity and Born charges with their ground state (4 atoms, 196 k-points, further k-points of its own for the field's response): 34 s on 4 vCPUs (AMD EPYC).", "pydefect, finite-size charge corrections, 44 runs: 2 to 3 s each on 4 vCPUs (AMD EPYC), summing to 1.7 min.", "Its runs, timed or not, include those on the perfect crystal, and the semilocal search for the defect's structures."]}}